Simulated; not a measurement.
{"material": "amorphous Al₂O₃", "defect": "Pd in place of Al", "method": "These results are calculated by density functional theory, in the hybrid HSE06 unless a key names another functional. The film is modelled by 6 periodic cells, with no surface, which were chosen from 8 for a low energy and a wide gap. First the learned potential PET-MAD-S 1.6 quenched them from the melt at about 60 K/ps, with springs to keep hot anions from pairing. r²SCAN then aged each by keeping whichever of over 100 local disturbances lowered it, and r²SCAN+rVV10 relaxed it to zero stress. Plain r²SCAN then relaxed its atoms once more. Each site is a random Al atom of a cell. The film only relaxes about the defect, and isn't melted or annealed with it, so an impurity that was there during growth may be bonded otherwise. Our plane-wave PAW DFT code relaxed each charge at fixed volume and spin, first in r²SCAN (500 eV) from distorted starts and from the neighbouring charges' structures, and then in HSE06 (450 eV) from the best of those, at the k-point (¼, ¼, ¼), with Γ too for the band edges. Spin–orbit coupling and zero-point motion are left out. Charged cells have Kumagai and Oba's correction, and vertical levels that of Gake et al., both in our own code, with the film's dielectric constants from perturbation theory in r²SCAN, at Γ in one to three of its cells.", "known_error": "In our tests, mostly on vacancies, H and main-group guests in oxides and nitrides, a site's thermodynamic level in HSE06 moved by 0.05 eV in VASP at the same structures (root mean square), by 0.2 in a cell four times as large, and by 0.2 with 60% more starts, which moved a mean of six sites by 0.1. Most hardly moved, and a few by 1 eV or more. Those starts moved HSE06's vertical levels by 0.4 eV, and formation energies in both HSE06 and r²SCAN by 0.2, apart from two sites in Si₃N₄. Where we compared them, HSE06's gaps of such cells lay from about 1.5 eV under measured ones (SiO₂ and AlN) to about 1 over (Nb₂O₅), so whether a level near an edge is in a real film's gap isn't settled.", "check_against_measurements": "In HSE06, eleven vertical levels in amorphous oxides were 0.9 eV from measured absorption, photoemission and detrapping energies (root mean square), which misses our bar of 0.6, though an absorption also has the attraction that these leave out. The error in a change was 1.2 eV, against 2.1 for predicting none. HSE06's thermodynamic levels in two silicate glasses failed against redox potentials in melts: under 80% of pairs were in order, and changes were worse than predicting none. A melt compensates each charge and these cells don't, and the errors follow the defect's charge, by about 1 eV for each unit.", "definitions": "A level is the Fermi level at which two relaxed charges are equal in energy, whatever barrier lies between them. A vertical level keeps the atoms of its first charge, and has no attraction between electron and hole. Each method's edges are its own highest filled and lowest empty levels of the same cell with nothing added. They can be tail states, and they and the film's own traps can lie on the miscoordinated atoms that a fast quench leaves. U is the level at which a charge gains an electron less that at which it loses one. It is given only at sites where every carrier is on or beside the defect, and the spin on the Pd changes in both steps with no bond between anions made or broken, so its mean needn't be the difference of the mean levels. A carrier counts as spread if under about half of it lies in a sphere of 15 atoms' volume. So small a cell can't hold a shallow, hydrogen-like state. A state with no unpaired electron is spin-restricted. Each method has its own state of each charge, which is the lowest that it found, except that one with a spread carrier has to be 0.7 eV lower to count, and one with a carrier trapped elsewhere 0.5 eV. Charges that weren't tried can be lower, as the film itself can trap further carriers. A bond is any contact within 0.45 Å of the covalent radii's sum that no third atom bridges at over 80°. Formation energies have the Fermi level at the method's own valence edge, and exchange atoms with fcc Pd and fcc Al. They leave out what the glass itself gained, where undoing the defect shows a gain. If the Pd held all the change, its formal valence would be the charge plus 3. An atom's spin or share is that in its Voronoi cell.", "charges_tried": ["+1", "0", "−1", "−2", "−3"], "site": "5 of 6", "place_angstrom": [3.4, 6.16, 10.21], "bonds_of_the_Al_that_was_there_in_r2scan": "O at 1.78, O at 1.78, O at 1.82, O at 1.84, O at 2.09 Å", "the_host_cells_atoms_by_number_of_bonds_in_r2scan": {"Al": {"4": 24, "5": 18, "6": 2}, "O": {"2": 4, "3": 58, "4": 4}}, "structure_before_relaxing_made_from_the_r2scan_host": {"lattice_angstrom": [[10.76, 0.053, -0.124], [0.053, 10.451, 0.085], [-0.123, 0.085, 10.452]], "positions_angstrom": {"Al1": [5.57, 2.21, 2.63], "Al2": [6.56, 7.58, 10.44], "Al3": [8.26, 2.24, 7.97], "Al4": [1.29, 0.27, 4.81], "Al5": [3.82, 8.8, 1.04], "Al6": [1.55, 2.89, 6.32], "Al7": [9.18, 9.46, 0.87], "Al8": [4.74, 8.93, 8.48], "Al9": [1.46, 7.59, 5.53], "Al10": [5.71, 5.03, 8.74], "Al11": [4.79, 2.95, 6.31], "Al12": [0.52, 2.79, 3.82], "Al13": [7.01, 4.79, 1.19], "Al14": [9.42, 7.19, 7.05], "Al15": [5.37, 8.27, 4.06], "Al16": [2.75, 3.85, 2.06], "Al17": [10.48, 10.25, 8.64], "Al18": [10.44, 5.08, 5.86], "Al19": [2.83, 6.94, 2.74], "Al20": [4.54, 10.47, 5.92], "Al21": [7.46, 10.22, 8.78], "Al22": [10.41, 4.63, 1.31], "Al23": [8.62, 9.51, 6.16], "Al24": [3.14, 4.82, 4.74], "Al25": [3.12, 3.59, 9.37], "Al26": [5.78, 2.25, 10.0], "Al27": [2.93, 1.21, 8.31], "Al28": [8.92, 5.18, 9.27], "Al29": [6.13, 7.31, 6.44], "Al30": [8.54, 0.95, 3.16], "Al31": [6.01, 5.14, 3.85], "Al32": [3.06, 6.56, 7.48], "Al33": [6.32, 10.14, 1.97], "Al34": [1.05, 0.19, 1.58], "Al35": [1.97, 8.87, 8.66], "Al36": [7.49, 4.44, 6.65], "Al37": [0.41, 7.01, 9.93], "Al38": [7.26, 1.35, 5.45], "Al39": [3.32, 0.72, 3.01], "Al40": [8.61, 3.69, 3.66], "Al41": [7.81, 7.52, 2.64], "Al42": [0.09, 2.44, 9.64], "Al43": [0.0, 8.19, 3.4], "O44": [5.49, 1.46, 5.67], "O45": [1.37, 1.04, 3.14], "O46": [6.76, 8.82, 3.2], "O47": [6.01, 1.39, 1.1], "O48": [0.59, 1.65, 5.54], "O49": [2.71, 6.13, 5.79], "O50": [1.42, 7.17, 3.69], "O51": [3.29, 5.27, 3.04], "O52": [8.05, 2.66, 6.27], "O53": [7.42, 4.56, 4.71], "O54": [8.45, 0.11, 4.7], "O55": [7.04, 1.45, 9.08], "O56": [8.14, 3.91, 8.41], "O57": [0.55, 8.76, 9.71], "O58": [2.18, 8.19, 7.05], "O59": [5.66, 6.67, 4.78], "O60": [8.12, 8.06, 0.96], "O61": [2.06, 6.72, 9.09], "O62": [5.58, 8.93, 0.88], "O63": [3.78, 5.03, 8.49], "O64": [10.69, 9.37, 1.88], "O65": [9.83, 6.63, 8.74], "O66": [9.94, 9.14, 7.24], "O67": [5.09, 0.41, 3.1], "O68": [5.96, 3.98, 10.24], "O69": [1.73, 2.61, 9.02], "O70": [7.2, 2.04, 3.66], "O71": [0.63, 9.15, 4.82], "O72": [3.06, 0.19, 4.79], "O73": [4.6, 7.49, 7.51], "O74": [3.69, 2.42, 2.53], "O75": [8.96, 9.92, 9.63], "O76": [0.31, 1.04, 0.32], "O77": [3.44, 9.02, 9.66], "O78": [9.87, 1.58, 8.32], "O79": [6.56, 5.89, 7.41], "O80": [1.49, 0.12, 8.21], "O81": [6.68, 6.2, 2.35], "O82": [2.82, 10.17, 1.64], "O83": [3.09, 4.43, 0.42], "O84": [3.17, 2.38, 6.88], "O85": [5.46, 9.03, 5.64], "O86": [3.96, 8.22, 3.06], "O87": [7.87, 7.94, 6.38], "O88": [8.11, 0.08, 1.75], "O89": [8.69, 4.37, 1.95], "O90": [10.12, 4.03, 10.1], "O91": [0.2, 6.18, 1.0], "O92": [7.58, 5.92, 10.23], "O93": [5.14, 6.53, 10.01], "O94": [4.21, 10.43, 7.67], "O95": [2.98, 7.2, 1.03], "O96": [8.94, 5.47, 6.64], "O97": [10.19, 4.22, 4.36], "O98": [4.72, 4.14, 5.0], "O99": [0.75, 4.2, 7.04], "O100": [7.59, 0.22, 7.0], "O101": [0.03, 6.78, 6.06], "O102": [9.26, 7.51, 3.5], "O103": [5.93, 3.94, 2.46], "O104": [5.82, 3.59, 7.51], "O105": [4.11, 2.1, 9.4], "O106": [0.99, 3.67, 2.22], "O107": [6.44, 8.82, 8.99], "O108": [2.01, 3.51, 4.68], "O109": [9.7, 2.19, 3.15], "Pd110": [3.4, 6.16, 10.21]}}, "gap_in_hse06_ev": 5.31, "gap_in_r2scan_ev": 4.22, "levels": [{"charges": "+1/0", "above_valence_edge_in_hse06_ev": 1.1, "below_conduction_edge_in_hse06_ev": 4.21, "above_valence_edge_in_r2scan_ev": 0.37, "notes_on_hse06": ["Here the spin changes on the atoms beside the Pd, and hardly on the Pd itself."]}, {"charges": "0/−1", "above_valence_edge_in_hse06_ev": 1.69, "below_conduction_edge_in_hse06_ev": 3.62, "above_valence_edge_in_r2scan_ev": 1.04}, {"charges": "−1/−2", "above_valence_edge_in_hse06_ev": 2.55, "below_conduction_edge_in_hse06_ev": 2.76, "above_valence_edge_in_r2scan_ev": 1.62}, {"charges": "−2/−3", "above_valence_edge_in_hse06_ev": 4.02, "below_conduction_edge_in_hse06_ev": 1.29, "above_valence_edge_in_r2scan_ev": 3.14}], "vertical_levels": [{"from_charge": "+1", "to_charge": "0", "above_valence_edge_in_hse06_ev": 2.67, "below_conduction_edge_in_hse06_ev": 2.64}, {"from_charge": "0", "to_charge": "−1", "above_valence_edge_in_hse06_ev": 3.07, "below_conduction_edge_in_hse06_ev": 2.24}, {"from_charge": "−1", "to_charge": "0", "above_valence_edge_in_hse06_ev": 0.28, "below_conduction_edge_in_hse06_ev": 5.03}, {"from_charge": "−1", "to_charge": "−2", "above_valence_edge_in_hse06_ev": 4.58, "below_conduction_edge_in_hse06_ev": 0.73}, {"from_charge": "−2", "to_charge": "−1", "above_valence_edge_in_hse06_ev": 0.63, "below_conduction_edge_in_hse06_ev": 4.69}, {"from_charge": "−2", "to_charge": "−3", "above_valence_edge_in_hse06_ev": 5.35, "below_conduction_edge_in_hse06_ev": -0.04, "notes_on_hse06": ["Here it lies within the conduction band."]}, {"from_charge": "−3", "to_charge": "−2", "above_valence_edge_in_hse06_ev": 2.47, "below_conduction_edge_in_hse06_ev": 2.84}], "u_by_charge_in_hse06_ev": {"−1": 0.86, "−2": 1.47}, "gained_by_the_glass_itself_in_hse06_ev": 0.05, "states_in_hse06": [{"charge": "+1", "unpaired_electrons": 2, "carriers": "on or beside the defect", "lowest_of_the_charges_tried_at_fermi_levels": "below 1.10 eV", "formation_energy_in_r2scan_ev": 7.51, "correction_included_in_hse06_ev": 0.29, "bonds_of_the_added_Pd": "O at 1.96, O at 1.97, O at 1.98, O at 2.07, O at 2.18 Å", "atoms_with_most_spin": [{"atom": "Pd110", "spin": 0.67}, {"atom": "O93", "spin": 0.58, "from_the_added_atom_angstrom": 2.0, "bonds": "Al at 1.90, Pd at 1.97, Al at 2.23 Å"}, {"atom": "O92", "spin": 0.42, "from_the_added_atom_angstrom": 3.6, "bonds": "Al at 1.84, Al at 1.90, Al at 1.98 Å"}, {"atom": "O83", "spin": 0.19, "from_the_added_atom_angstrom": 2.2, "bonds": "Al at 1.73, Al at 1.73, Pd at 2.18 Å"}], "other_minima": [{"uncorrected_energy_over_this_in_hse06_ev": 0.41, "unpaired_electrons": 0}], "unpaired_electrons_tried_in_either_method": [0, 2, 4], "starts": {"HSE06": 2, "r²SCAN": 23}, "largest_force_ev_per_angstrom": 0.024, "relaxed_positions_of_atoms_that_moved_over_0.15_angstrom": {"Al2": [6.46, 7.76, 10.56], "Al6": [1.48, 2.93, 6.57], "Al10": [6.57, 4.77, 8.73], "Al13": [6.85, 4.87, 1.16], "Al18": [10.49, 5.14, 5.62], "Al22": [10.37, 4.55, 1.09], "Al28": [9.82, 4.78, 8.28], "Al36": [7.56, 4.4, 6.4], "Al40": [8.57, 3.67, 3.44], "Al42": [0.23, 2.32, 9.55], "O61": [1.86, 6.67, 8.97], "O65": [9.9, 6.53, 8.62], "O68": [6.08, 3.88, 10.22], "O69": [1.75, 2.63, 8.66], "O73": [4.72, 7.42, 7.59], "O76": [0.48, 1.03, 0.29], "O79": [6.65, 5.75, 7.24], "O81": [6.88, 6.14, 2.51], "O83": [3.01, 4.2, 0.36], "O89": [8.64, 4.29, 1.71], "O90": [10.43, 3.98, 9.84], "O92": [7.03, 6.09, 10.01], "O93": [5.17, 6.43, 10.97], "O95": [2.74, 7.34, 1.03], "O97": [10.09, 4.28, 4.2], "O99": [0.36, 4.18, 7.17], "O102": [9.27, 7.67, 3.61], "O104": [6.0, 3.46, 7.49], "O108": [1.76, 3.77, 4.94], "Pd110": [3.42, 6.28, 10.09]}}, {"charge": "0", "unpaired_electrons": 1, "carriers": "on or beside the defect", "lowest_of_the_charges_tried_at_fermi_levels": "above 1.10 eV and below 1.69 eV", "formation_energy_in_r2scan_ev": 7.88, "bonds_of_the_added_Pd": "O at 1.90, O at 1.99, O at 2.02, O at 2.09 Å", "atoms_with_most_spin": [{"atom": "Pd110", "spin": 0.59}, {"atom": "O61", "spin": 0.18, "from_the_added_atom_angstrom": 2.0, "bonds": "Al at 1.89, Al at 1.99, Pd at 2.02, Al at 2.18 Å"}, {"atom": "O83", "spin": 0.18, "from_the_added_atom_angstrom": 2.1, "bonds": "Al at 1.76, Al at 1.84, Pd at 2.09 Å"}], "other_minima": [{"uncorrected_energy_over_this_in_hse06_ev": 0.16, "unpaired_electrons": 1}, {"uncorrected_energy_over_this_in_hse06_ev": 0.61, "unpaired_electrons": 3}], "unpaired_electrons_tried_in_either_method": [1, 3], "starts": {"HSE06": 3, "r²SCAN": 24}, "largest_force_ev_per_angstrom": 0.027, "relaxed_positions_of_atoms_that_moved_over_0.15_angstrom": {"Al2": [6.56, 7.94, 10.55], "Al4": [1.32, 0.42, 4.9], "Al6": [1.63, 3.18, 6.66], "Al10": [6.17, 4.9, 8.8], "Al12": [0.44, 2.91, 3.93], "Al18": [10.5, 5.1, 5.65], "Al22": [10.36, 4.51, 1.12], "Al25": [3.16, 3.78, 9.01], "Al28": [9.78, 4.77, 8.29], "Al32": [3.08, 6.42, 7.37], "Al40": [8.5, 3.66, 3.51], "Al42": [0.25, 2.3, 9.5], "Al43": [-0.04, 8.39, 3.52], "O48": [0.72, 1.89, 5.57], "O49": [2.91, 6.5, 5.53], "O50": [1.34, 7.36, 3.68], "O51": [3.14, 5.26, 3.0], "O63": [2.79, 4.58, 7.32], "O64": [10.65, 9.5, 1.94], "O65": [9.99, 6.52, 8.62], "O68": [6.32, 3.84, 10.28], "O69": [1.77, 2.6, 8.63], "O71": [0.63, 9.3, 4.95], "O76": [0.48, 1.03, 0.27], "O77": [3.53, 8.85, 9.69], "O81": [6.8, 6.16, 2.53], "O83": [2.94, 4.23, 0.28], "O84": [3.22, 2.17, 6.65], "O89": [8.63, 4.32, 1.76], "O90": [10.39, 3.94, 9.86], "O92": [6.29, 6.24, 10.33], "O93": [4.38, 5.14, 8.96], "O95": [2.71, 7.33, 1.09], "O97": [10.0, 4.31, 4.2], "O99": [0.17, 4.06, 7.21], "O102": [9.21, 7.77, 3.65], "O105": [4.13, 2.21, 9.24], "O108": [1.62, 4.04, 4.98], "Pd110": [3.61, 6.21, 10.33]}}, {"charge": "−1", "unpaired_electrons": 0, "carriers": "on or beside the defect", "lowest_of_the_charges_tried_at_fermi_levels": "above 1.69 eV and below 2.55 eV", "formation_energy_in_r2scan_ev": 8.93, "correction_included_in_hse06_ev": 0.05, "bonds_of_the_added_Pd": "O at 1.95, O at 1.97, O at 2.10, O at 2.36, O at 2.43 Å", "other_minima": [{"uncorrected_energy_over_this_in_hse06_ev": 0.31, "unpaired_electrons": 2}], "unpaired_electrons_tried_in_either_method": [0, 2], "starts": {"HSE06": 3, "r²SCAN": 29}, "largest_force_ev_per_angstrom": 0.018, "relaxed_positions_of_atoms_that_moved_over_0.15_angstrom": {"Al2": [6.58, 7.88, 10.53], "Al6": [1.65, 3.03, 6.64], "Al8": [4.74, 8.8, 8.39], "Al9": [1.55, 7.72, 5.62], "Al10": [6.15, 4.93, 8.8], "Al11": [4.65, 3.03, 6.4], "Al17": [10.53, 10.1, 8.68], "Al18": [10.52, 5.12, 5.66], "Al20": [4.42, 10.58, 6.03], "Al22": [10.4, 4.49, 1.07], "Al25": [3.22, 3.73, 9.12], "Al28": [9.79, 4.71, 8.26], "Al32": [3.28, 6.1, 7.51], "Al35": [1.99, 8.66, 8.57], "Al37": [0.46, 6.86, 9.82], "Al42": [0.26, 2.24, 9.52], "Al43": [-0.04, 8.32, 3.53], "O48": [0.68, 1.79, 5.6], "O49": [2.81, 6.36, 5.76], "O50": [1.41, 7.37, 3.78], "O57": [0.55, 8.61, 9.66], "O58": [2.27, 8.7, 6.85], "O61": [1.9, 6.71, 8.59], "O63": [3.07, 4.24, 7.26], "O65": [9.88, 6.46, 8.62], "O68": [6.28, 3.83, 10.25], "O69": [1.8, 2.58, 8.7], "O71": [0.45, 9.32, 4.9], "O73": [4.66, 7.34, 7.48], "O77": [3.54, 8.56, 9.67], "O79": [6.7, 5.83, 7.34], "O80": [1.58, 0.03, 8.51], "O81": [6.77, 6.16, 2.47], "O83": [3.0, 4.26, 0.34], "O84": [3.19, 1.9, 6.66], "O89": [8.66, 4.32, 1.76], "O90": [10.4, 3.88, 9.84], "O91": [0.19, 6.03, 0.86], "O92": [6.54, 6.18, 10.22], "O93": [4.31, 5.25, 8.96], "O94": [4.31, 10.38, 7.83], "O95": [2.58, 7.37, 1.14], "O97": [10.09, 4.3, 4.22], "O99": [0.29, 4.09, 7.19], "O108": [1.75, 3.84, 4.95], "Pd110": [3.5, 6.31, 10.38]}}, {"charge": "−2", "unpaired_electrons": 1, "carriers": "on or beside the defect", "lowest_of_the_charges_tried_at_fermi_levels": "above 2.55 eV and below 4.02 eV", "formation_energy_in_r2scan_ev": 10.55, "correction_included_in_hse06_ev": 0.33, "bonds_of_the_added_Pd": "O at 2.10, O at 2.24, O at 2.29 Å", "atoms_with_most_spin": [{"atom": "Pd110", "spin": 0.77}, {"atom": "O93", "spin": 0.12, "from_the_added_atom_angstrom": 2.1, "bonds": "Al at 1.85, Al at 1.89, Al at 1.91, Pd at 2.10 Å"}], "unpaired_electrons_tried_in_either_method": [1, 3], "starts": {"HSE06": 1, "r²SCAN": 22}, "largest_force_ev_per_angstrom": 0.009, "relaxed_positions_of_atoms_that_moved_over_0.15_angstrom": {"Al1": [5.42, 2.25, 2.69], "Al2": [6.5, 7.93, 10.53], "Al4": [1.33, 0.02, 5.84], "Al5": [3.63, 8.81, 0.9], "Al6": [1.68, 3.09, 6.76], "Al9": [1.66, 7.48, 5.59], "Al10": [6.2, 4.91, 8.78], "Al12": [0.45, 2.62, 3.98], "Al14": [9.57, 7.22, 7.09], "Al16": [2.59, 3.82, 2.03], "Al17": [10.55, 10.22, 8.84], "Al18": [10.59, 4.98, 5.73], "Al19": [2.55, 6.99, 2.63], "Al22": [10.42, 4.55, 1.16], "Al23": [8.98, 9.56, 6.03], "Al24": [3.06, 4.93, 4.82], "Al25": [3.23, 3.77, 9.2], "Al27": [3.07, 1.19, 8.19], "Al28": [9.81, 4.79, 8.37], "Al32": [3.41, 6.13, 7.69], "Al33": [6.13, 10.18, 2.05], "Al35": [1.97, 8.78, 8.42], "Al37": [0.75, 6.99, 9.98], "Al39": [3.12, 0.77, 3.16], "Al42": [0.29, 2.32, 9.5], "Al43": [-0.13, 8.56, 3.67], "O45": [1.34, 1.2, 3.06], "O46": [6.61, 8.79, 3.14], "O47": [5.8, 1.38, 1.14], "O48": [0.8, 1.74, 5.68], "O49": [2.98, 6.37, 5.81], "O50": [1.4, 7.67, 3.8], "O51": [2.94, 5.31, 3.07], "O54": [8.21, 0.08, 4.62], "O58": [2.04, 8.81, 6.59], "O61": [2.08, 6.94, 8.61], "O62": [5.44, 9.02, 0.85], "O63": [2.9, 4.4, 7.47], "O64": [10.58, 9.54, 1.98], "O65": [10.12, 6.51, 8.7], "O66": [10.01, 9.09, 7.42], "O67": [4.95, 0.45, 3.21], "O68": [6.34, 3.81, 10.28], "O69": [1.85, 2.52, 8.71], "O71": [-0.05, 9.58, 5.11], "O72": [2.93, 0.1, 4.84], "O74": [3.59, 2.5, 2.75], "O76": [0.51, 0.85, 0.09], "O77": [3.41, 9.15, 9.53], "O79": [6.72, 5.92, 7.37], "O80": [1.51, 0.14, 7.97], "O81": [6.78, 6.14, 2.5], "O83": [2.87, 4.06, 0.37], "O84": [3.26, 2.11, 6.64], "O86": [3.97, 7.99, 2.91], "O87": [8.04, 8.01, 6.35], "O88": [7.93, 0.07, 1.73], "O90": [10.38, 3.9, 9.94], "O92": [6.55, 6.19, 10.28], "O93": [4.41, 5.26, 9.03], "O95": [2.58, 7.34, 0.91], "O97": [10.03, 4.1, 4.36], "O99": [0.22, 4.0, 7.34], "O100": [7.83, 0.23, 6.98], "O101": [0.19, 6.69, 6.04], "O102": [9.23, 7.68, 3.54], "O104": [5.94, 3.64, 7.41], "O105": [4.22, 2.19, 9.24], "O106": [0.85, 3.64, 2.34], "O108": [1.61, 4.04, 5.14], "Pd110": [4.38, 6.29, 10.86]}}, {"charge": "−3", "unpaired_electrons": 0, "carriers": "on or beside the defect", "lowest_of_the_charges_tried_at_fermi_levels": "above 4.02 eV", "formation_energy_in_r2scan_ev": 13.69, "correction_included_in_hse06_ev": 1.28, "bonds_of_the_added_Pd": "O at 2.19, O at 2.23, Al at 2.55 Å", "unpaired_electrons_tried_in_either_method": [0, 2], "starts": {"HSE06": 1, "r²SCAN": 19}, "largest_force_ev_per_angstrom": 0.019, "relaxed_positions_of_atoms_that_moved_over_0.15_angstrom": {"Al1": [5.43, 2.27, 2.7], "Al2": [6.36, 7.81, 10.56], "Al4": [1.33, 0.02, 5.85], "Al5": [3.64, 8.86, 0.88], "Al6": [1.69, 3.1, 6.78], "Al9": [1.68, 7.46, 5.59], "Al10": [6.29, 4.91, 8.81], "Al12": [0.46, 2.62, 3.98], "Al14": [9.59, 7.21, 7.09], "Al16": [2.61, 3.84, 2.02], "Al17": [10.54, 10.22, 8.83], "Al18": [10.61, 4.97, 5.73], "Al19": [2.6, 7.02, 2.65], "Al22": [10.43, 4.55, 1.16], "Al23": [8.98, 9.55, 6.03], "Al24": [3.08, 4.93, 4.82], "Al25": [3.28, 3.78, 9.2], "Al27": [3.08, 1.18, 8.19], "Al28": [9.82, 4.78, 8.38], "Al32": [3.45, 6.12, 7.72], "Al33": [6.14, 10.2, 2.06], "Al35": [1.96, 8.79, 8.4], "Al37": [0.77, 7.0, 9.98], "Al39": [3.13, 0.78, 3.16], "Al42": [0.31, 2.32, 9.49], "Al43": [-0.12, 8.56, 3.66], "O45": [1.34, 1.2, 3.07], "O46": [6.61, 8.81, 3.16], "O47": [5.81, 1.39, 1.16], "O48": [0.82, 1.75, 5.68], "O49": [3.01, 6.36, 5.82], "O50": [1.4, 7.65, 3.81], "O51": [2.95, 5.33, 3.07], "O54": [8.22, 0.08, 4.63], "O58": [2.05, 8.8, 6.58], "O61": [2.1, 6.96, 8.62], "O62": [5.43, 9.09, 0.86], "O63": [2.86, 4.42, 7.51], "O64": [10.57, 9.54, 1.97], "O65": [10.15, 6.51, 8.68], "O66": [10.02, 9.08, 7.42], "O67": [4.96, 0.47, 3.23], "O68": [6.35, 3.78, 10.29], "O69": [1.86, 2.5, 8.71], "O71": [-0.05, 9.59, 5.1], "O72": [2.94, 0.12, 4.85], "O74": [3.59, 2.52, 2.76], "O76": [0.52, 0.85, 0.09], "O77": [3.37, 9.23, 9.52], "O79": [6.74, 5.9, 7.34], "O80": [1.5, 0.15, 7.92], "O81": [6.79, 6.14, 2.49], "O83": [2.87, 4.05, 0.35], "O84": [3.28, 2.14, 6.65], "O86": [3.95, 8.05, 3.02], "O87": [8.06, 8.0, 6.35], "O88": [7.94, 0.08, 1.74], "O90": [10.39, 3.89, 9.94], "O92": [6.8, 6.12, 10.21], "O93": [4.5, 5.2, 8.97], "O94": [4.34, 10.42, 7.58], "O95": [2.51, 7.46, 0.96], "O96": [9.1, 5.45, 6.64], "O97": [10.04, 4.1, 4.36], "O99": [0.21, 3.97, 7.35], "O100": [7.83, 0.22, 6.99], "O101": [0.2, 6.68, 6.04], "O102": [9.23, 7.69, 3.52], "O104": [6.0, 3.6, 7.39], "O105": [4.23, 2.17, 9.24], "O106": [0.86, 3.65, 2.34], "O108": [1.62, 4.05, 5.16], "Pd110": [4.22, 6.44, 10.75]}}]}